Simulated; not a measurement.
{"formula": "CuB2O4", "space_group": "I-42d", "property": "the electronic and static permittivities, Born charges and optical vibrations at Γ", "method": {"name": "the dielectric response, starting from the crystal as relaxed in r²SCAN+U (U = 3 eV on Cu)", "program": "our DFT code", "run_in": "r²SCAN+U, with HSE06's ε∞", "as_run": ["Our DFT code calculated the vibrations at Γ and the Born charges in r²SCAN+U, from the forces and the Berry phases with atoms moved, for the relaxed crystal, in its magnetic order and averaged over that order's domains. Perturbation theory here doesn't take that functional with spin, so the electronic permittivity is HSE06's, on the same structure. In our tests HSE06's electronic permittivity was 5% below the measured one in MnO, and 7 to 25% below PBEsol+U's in four oxides."], "by_quantity": ["birefringence: HSE06, on the structure from r²SCAN+U, of the electrons alone, at long wavelengths; in size", "electronic permittivity: HSE06, on the structure from r²SCAN+U", "refractive index: HSE06, on the structure from r²SCAN+U, of the electrons alone, at long wavelengths"], "in_general": "Perturbation theory gives the electronic permittivity and, except in most magnets, the Born charges. Where it can't take the ground state's functional, another stands in. Harmonic vibrations give the ions' part. Against measurements, r²SCAN's electronic permittivity was typically 5% off (HSE06's 2%), at worst 31% high or 66% low, and the top frequency 3%. Across 120 crystals, r²SCAN's static permittivity was typically 4% off below 20, and 21% above. Our DFT code gives the electrons' response and force constants. A repeat uses VASP. Our own scripts take slopes where runs give only forces or Berry phases, impose symmetry and sum rules, find the modes, and apply Gonze and Lee's formulas."}, "notes": ["Our DFT code calculated the vibrations at Γ and the Born charges in r²SCAN+U, from the forces and the Berry phases with atoms moved, for the relaxed crystal, in its magnetic order and averaged over that order's domains. Perturbation theory here doesn't take that functional with spin, so the electronic permittivity is HSE06's, on the same structure. In our tests HSE06's electronic permittivity was 5% below the measured one in MnO, and 7 to 25% below PBEsol+U's in four oxides."], "structure": {"cell": {"a": 11.491, "c": 5.627}, "sites": [["Cu", "4a", 0, 0, 0], ["Cu", "8d", 0.4182, 0.25, 0.125], ["B", "8d", 0.9995, 0.25, 0.125], ["B", "16e", 0.1478, 0.6851, 0.4473], ["O", "8d", 0.2526, 0.25, 0.125], ["O", "8d", 0.5839, 0.25, 0.125], ["O", "16e", 0.0696, 0.6589, 0.245], ["O", "16e", 0.0739, 0.1878, 0.2976]], "relaxed_in": "r²SCAN+U (U = 3 eV on Cu)", "starting_structure": "a measured one from the Crystallography Open Database"}, "values": {"electronic_permittivity": "3.15 (in HSE06, on the structure from r²SCAN+U)", "static_permittivity": 5.9, "refractive_index": "1.774 (in HSE06, on the structure from r²SCAN+U)", "birefringence": "0.023 (in HSE06, on the structure from r²SCAN+U)", "lowest_optical_vibration_at_Γ_in_cm⁻¹": "109 (in r²SCAN+U)", "highest_vibration_at_Γ_without_the_longitudinal_shift_in_cm⁻¹": "1199 (in r²SCAN+U)", "highest_vibration_at_Γ_with_the_longitudinal_shift_in_cm⁻¹": 1223}, "notes_on_the_results": {"notes": ["Electronic permittivity ε∞, with the ions held: 3.18 in the plane of a and b and 3.09 along c, with a mean of 3.15. Well below the gap and above the vibrations, the mean gives a refractive index of 1.774, and the birefringence is 0.023, with the lower index for a field along c.", "Born charges in e, as means over directions, with their range over an element's sites: Cu +1.95 to +1.97, B +2.46 to +2.48, O −1.77 to −1.66.", "Static permittivity, with the ions free and the cell held: 5.84 in the plane of a and b and 6.00 along c, with a mean of 5.89. Of the 2.75 that the ions add to the mean, 0.29 comes from the vibration at 302 cm⁻¹ (kinetic energy 58% O and 35% Cu), 0.28 from that at 929 cm⁻¹ (56% O and 44% B) and 0.28 from that at 990 cm⁻¹ (79% B and 20% O). The lowest vibration that adds 0.1 or more is at 208 cm⁻¹ (59% O, 28% Cu and 13% B), and adds 0.11. The polar vibrations' mean frequency, weighted by what each adds and taken over inverse squares, is 422 cm⁻¹. That leaves out those under 208 cm⁻¹, which together add only 0.02.", "Optical vibrations at Γ, without the longitudinal shift, run from 109 to 1199 cm⁻¹, and number 123. The lowest one's kinetic energy is 74% Cu and 21% O, and the highest one's 79% B and 21% O. With the field that a long polar wave brings, the highest frequency in any direction is 1223 cm⁻¹, and that vibration's kinetic energy is 67% B and 33% O.", "For comparison, the crystal was relaxed again and calculated wholly in PBEsol, with a U of 7 eV on Cu. Its volume there is 0.1% larger. That gives a mean electronic permittivity of 3.83 and a static one of 6.55, with the lowest vibration at 106 cm⁻¹."]}, "run_times": {"this_calculation": ["Our DFT code, r²SCAN+U finite-difference Γ-point phonons with their ground state (42 atoms, 45 k-points, spin-polarised): 52 min on 16 vCPUs (AMD EPYC).", "Our DFT code, r²SCAN+U single point with Berry-phase polarisation, 65 runs (42 atoms, 5×5×5 k-mesh, spin-polarised): 4.0 to 14 min each on 16 vCPUs, summing to 7.2 h.", "Our DFT code, HSE06 single point (42 atoms, 24 k-points, spin-polarised): 8.0 min on 16 vCPUs (Intel Xeon).", "Our DFT code, HSE06 DFPT permittivity and Born charges with their ground state (42 atoms, 24 k-points, spin-polarised): 21 min on 32 vCPUs (AMD EPYC).", "Our DFT code, PBEsol+U single point, 2 runs (42 atoms, 24 k-points, spin-polarised): 15 to 17 s each on 4 vCPUs (AMD EPYC).", "Our DFT code, PBEsol+U single point (42 atoms, 160 k-points, spin-polarised): 29 s on 16 vCPUs (AMD EPYC).", "Our DFT code, PBEsol+U search for the lowest filling of the orbitals (42 atoms, 3×3×3 k-mesh, spin-polarised, light settings): 33 s on 4 vCPUs (AMD EPYC).", "Our DFT code, PBEsol+U relaxation (42 atoms, 24 k-points, spin-polarised, 4 steps): 23 s on 16 vCPUs (Intel Xeon).", "Our DFT code, PBEsol+U single point with band energies, 2 runs (42 atoms, 160 k-points, spin-polarised): 43 s (bands at 12 k-points) and 47 s (bands at 37 k-points) on 16 vCPUs (AMD EPYC).", "Our DFT code, PBEsol+U DFPT Γ-point phonons, permittivity and Born charges with their ground state (42 atoms, 45 k-points, 96-point k-mesh for the field's response in a reduced basis, spin-polarised): 64 min on 16 vCPUs (AMD EPYC).", "Together these used 160 vCPU-hours."]}}